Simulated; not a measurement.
{"formula": "Y2Cu3GaAl4", "space_group": "P-4m2", "property": "optical response and colour of a metal", "method": {"name": "r²SCAN", "program": "dft", "known_error": "In our tests on 21 metals, its reflectance near 633 nm missed the measured one by 4 percentage points in the median, but by 19 to 28 in copper, TiN and AuAl₂, and in an earlier test by 38 in VN."}, "notes": ["The spectrum is that of independent particles, without local fields or spin–orbit coupling. The free electrons' damping isn't calculated, but taken as 0.1 eV. The transitions between bands are smeared by 0.1 eV, and their lifetimes, which would smooth peaks and dips, are left out.", "A reflectance is a flat surface's at normal incidence, and the colour is that of its mirror reflection in daylight. They and ε are means over polarisations. The film is free-standing and has that mean ε, and the sunlight is AM1.5G. The sphere is far smaller than the wavelength, and a value for a range is a mean over photon energy. The dip is the lowest clear local minimum from 390 to 750 nm, and its place is only rough.", "r²SCAN puts the filled d bands of Cu too high, so any transitions from them begin too low, in a true metal by some tenths of an eV.", "The lowest plasmon is taken as the first energy at which ε₁ rises through zero with an ε₂ under 2, or under 5 if that zero is sharp. The strongest peak of energy loss can lie far higher. Over 8 eV ε₁ often grazes zero, so the plasmon can be many eV wide, and another zero could have counted. Its energy hasn't been tested against measurement."], "structure": {"cell": {"a": 4.115, "c": 10.298}, "sites": [["Y", "2g", 0, 0.5, 0.2527], ["Cu", "1a", 0, 0, 0], ["Cu", "2g", 0, 0.5, 0.6305], ["Ga", "1b", 0.5, 0.5, 0], ["Al", "1c", 0.5, 0.5, 0.5], ["Al", "1d", 0, 0, 0.5], ["Al", "2g", 0, 0.5, 0.8586]], "relaxed_in": "r²SCAN", "starting_structure": "a calculated one from the Alexandria database"}, "values": {"unscreened_plasma_energy_of_free_electrons_eV": 5.24, "least_unscreened_plasma_energy_over_polarisations_eV": 4.34, "polarisation_of_plasmon_and_onset": "across c", "lowest_plasmon_eV": 14.17, "interband_onset_eV": null, "reflectance_percent": {"450 nm": 50, "550 nm": 50, "633 nm": 45, "650 nm": 46}, "permittivity_at_633_nm": {"ε1": 2.2, "ε2": 14}, "dip_in_reflectance": {"wavelength_nm": 630, "reflectance_percent": 45}, "interband_ε2": {"0.5 eV": 58, "0.75 eV": 30, "1 eV": 19, "1.25 eV": 16, "1.5 eV": 17, "2 eV": 14, "3 eV": 15, "5 eV": 7.8}, "colour_CIELAB": {"L*": 76, "a*": -4, "b*": -1, "C*": 4}, "sunlight_absorbed_by_an_opaque_piece_percent": 40, "daylight_through_a_10_nm_film_percent": 26, "width_of_hyperbolic_range_eV": 0.0, "absorption_of_a_small_sphere_in_water_um2_per_um3": {"400 to 700 nm": 15, "700 to 1350 nm": 7.4}, "mean_interband_ε2_from_800_to_2500_nm": 25}, "ground_state": {"method": "r²SCAN", "program": "dft", "energy_above_hull_meV_per_atom": 46, "magnetic_order": "none"}, "notes_on_the_results": {"notes": ["The free electrons' plasma energy is 5.24 eV (5.6 across c and 4.3 along c). The plasmon is given for light polarised across c, where the crystal conducts best. That polarisation's ε₁ first rises through zero at 1.83 eV, but with an ε₂ of 13 that is too damped to count as a plasmon. The lowest zero that is sharp, or has little loss, is the plasmon at 14.17 eV.", "Up to 8 eV, the mean ε₂ of the transitions between bands has a local peak of 18 at 2.4 eV. For light polarised across c, the ε₂ of the transitions between bands is already over 1 at 0.3 eV, the lowest energy that is looked at, so no onset is given. A clear window, in which it stays under 1 just above the plasmon, is looked for only where the plasmon lies under 5 eV.", "At 633 nm, by axis, ε is 3.4 + 13i across c and −0.36 + 15i along c. Depending on the polarisation, it reflects 43% across c and 50% along c, a contrast of 7 points.", "Between 0.5 and 5 eV, a small sphere of it in water absorbs with its most prominent peak at 1.79 eV, where its cross-section for each volume is 14 μm² per μm³ and ε is −1.1 + 13i for the polarisation that absorbs most. By 5 eV that cross-section has risen further, to 66. The sphere's plasmon needs ε₁ near −3.5 and a small ε₂.", "From 2.44 eV to 3.23 eV, ε₁ is negative for one polarisation and positive for another, and that is the widest of several such stretches. But to count as hyperbolic it has to be larger in size than ε₂ in both, and no such range is 0.05 eV wide. Within that stretch it comes nearest at 2.68 eV, where ε is −2.1 + 16i across c and 1.8 + 14i along c."]}, "run_times": {"this_property": ["r²SCAN single point with independent-particle optics (10 atoms, 384 k-points, 192-point k-mesh for the optics, 116 bands, k·p interpolation between the k-points): 68 s on 4 vCPUs (AMD EPYC)."]}}